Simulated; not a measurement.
{"material": "amorphous Sb₃₅Te₆₅", "family": "selector and phase-change alloys", "design": {"base": "Sb", "second": "Te", "second_percent": 65, "third": null, "third_percent": 0, "fourth": null, "fourth_percent": 0}, "nominal_atomic_percent": {"Sb": 35.0, "Te": 65.0}, "method": "One cell of this glass, which learned potentials quenched from the melt and DFT then relaxed. One cell's values scatter about the glass's. The melts were cooled under a load, which was chosen to bring six trial glasses near their measured densities. So fast a quench leaves more disorder than a real glass has, and the composition may really crystallise or unmix. VASP then calculated the cells in r²SCAN+rVV10 at one k-point, without spin. A cell counts as relaxed if no force is over 0.15 eV/Å. A learned potential proposes how the ions follow a strain or a field, and directions in which it slides are pinned. That can leave one cell's modulus a fifth too high. The moduli are Voigt's averages, an upper bound. Neighbours are counted within 0.4 Å of the sum of their covalent radii but not across four-membered rings, and their means are over the atoms. The mean bond length averages each kind of bond's median. The formation energy is from the elements' crystals and molecules, whose runs had their own cutoff and k-meshes, with no correction. The electrons' responses are plain r²SCAN's. The spectrum is of independent electrons on a finer mesh, with the empty bands raised by HSE06's shift. Tauc's line is fitted where α is 100,000 to 400,000 per cm. The index is at 1550 nm, from that spectrum alone. The index leaves out the defects' absorption, below the Tauc gap or under 0.25 eV in r²SCAN. A nearly gapless cell's index can be a fifth from the others'.", "check_against_measurements": {"summary": "Against measurements on chalcogenide films and glasses, this method's mean error, and its root-mean-square error in a change, were: density 3% low and 4% (32 cases, and 1 with no value); Young's modulus 14% low and 20% (32 cases); index 7% high and 11% (18 cases); dielectric constant κ 4% high and 24% (8 cases, and 2 with no value); Tauc gap 22% low and 29% (27 cases). Over amorphous materials of all sorts, they were 1% high and 2% for 50 bond lengths, and 1% high and 13% for 53 coordination numbers. Between like materials the Tauc gap did no better than predicting no change. There were too few cases to judge dielectric constant κ. No formation energy or thermal conductivity was compared.", "properties": {"density": {"bar": "met", "least_change_taken_as_resolved": "10%"}, "Young's modulus": {"bar": "missed, with an error in a change of 20%, against a bar of 13% and 44% for predicting no change", "least_change_taken_as_resolved": "22%"}, "refractive index": {"bar": "missed, with an error in a change of 11%, against a bar of 3.5% and 22% for predicting no change", "least_change_taken_as_resolved": "13%"}, "mean bond length": {"bar": "missed, with an error in a change of 2.7% among films, against a bar of 2% and 22% for predicting no change", "least_change_taken_as_resolved": "4%"}, "mean coordination number": {"bar": "missed, with an error in a change of 13% (15% among films), against a bar of 10% and 69% for predicting no change", "least_change_taken_as_resolved": "17%"}}, "failed": {"Tauc gap, between like materials": "an error in a change of 29%, against a bar of 9% and 24% for predicting no change"}}, "atoms_in_the_cell": {"Sb": 36, "Te": 66}, "density_g_per_cm3": 5.9, "youngs_modulus_gpa": 21.095, "mean_coordination": 2.667, "mean_bond_length_angstrom": 2.901, "formation_energy_ev_per_atom": 0.013, "refractive_index": 5.204, "tauc_gap_ev": 0.553, "bulk_modulus_gpa": 18.436, "shear_modulus_gpa": 8.056, "hse06_gap_between_levels_at_gamma_ev": 0.272, "failures": ["It gave no response to a field. Its gap in r²SCAN is under 0.25 eV, which is too narrow for a finite field."], "structure_from_the_learned_potential": {"cubic_cell_side_angstrom": 15.146, "positions_angstrom": {"Sb": [[13.29, 1.474, 1.455], [2.015, 7.162, 13.926], [2.192, 2.518, 12.917], [14.047, 4.612, 14.488], [5.388, 4.412, 1.032], [12.744, 13.359, 9.306], [6.062, 0.078, 3.036], [3.333, 3.38, 8.934], [10.786, 1.523, 11.365], [6.321, 9.751, 6.564], [11.427, 3.223, 7.52], [1.793, 15.023, 3.819], [4.361, 14.199, 6.37], [3.042, 12.827, 14.084], [2.875, 6.186, 5.518], [8.439, 6.518, 14.981], [7.702, 2.538, 7.822], [8.166, 1.067, 15.1], [2.732, 14.512, 10.052], [7.333, 10.022, 10.694], [5.101, 10.587, 1.912], [13.311, 9.642, 8.758], [14.371, 4.179, 4.233], [11.583, 5.712, 10.772], [11.512, 0.038, 4.203], [14.992, 5.702, 8.534], [9.888, 9.067, 5.187], [6.501, 7.287, 3.569], [8.353, 13.311, 8.349], [4.845, 5.937, 11.799], [15.046, 10.479, 1.141], [11.838, 12.606, 14.948], [7.004, 6.218, 9.844], [0.832, 11.874, 6.986], [10.042, 9.211, 1.222], [14.669, 8.671, 4.856]], "Te": [[5.775, 7.358, 0.537], [2.716, 4.522, 0.224], [13.756, 10.988, 13.486], [2.628, 10.004, 0.294], [0.715, 5.065, 12.251], [12.361, 4.091, 2.124], [7.233, 13.821, 5.774], [7.45, 4.173, 13.776], [8.983, 5.405, 2.518], [3.955, 1.581, 4.628], [5.347, 8.711, 9.101], [4.834, 0.69, 8.674], [11.893, 11.075, 2.275], [6.488, 12.022, 14.871], [11.072, 7.182, 3.354], [4.907, 1.243, 0.674], [8.187, 2.158, 2.569], [13.855, 13.606, 3.775], [1.071, 8.266, 7.196], [8.15, 13.639, 1.386], [5.374, 9.622, 12.896], [2.906, 6.222, 9.66], [0.15, 11.948, 9.787], [3.32, 11.038, 11.671], [9.212, 3.516, 5.676], [0.769, 2.378, 2.654], [14.617, 13.666, 0.948], [11.174, 7.781, 7.868], [9.79, 10.674, 13.829], [4.782, 3.13, 11.607], [5.6, 4.553, 7.55], [8.816, 3.883, 10.075], [5.967, 12.643, 9.889], [1.224, 9.136, 11.751], [11.405, 4.9, 13.495], [13.342, 3.578, 10.04], [1.274, 3.774, 6.68], [13.078, 11.437, 6.319], [4.153, 14.981, 12.48], [4.156, 12.803, 3.386], [0.989, 1.549, 10.371], [7.961, 10.232, 3.272], [11.915, 8.714, 13.977], [5.058, 4.754, 3.978], [8.297, 13.187, 11.753], [1.166, 10.733, 3.863], [13.821, 7.564, 10.889], [1.04, 6.513, 3.356], [12.875, 6.005, 6.521], [0.42, 13.426, 13.163], [4.05, 11.662, 7.775], [7.917, 7.263, 6.215], [10.914, 1.128, 14.638], [10.555, 0.696, 8.59], [11.412, 11.077, 10.263], [14.669, 7.603, 0.192], [14.281, 1.842, 13.945], [8.72, 7.625, 11.732], [2.331, 0.168, 0.791], [10.453, 13.089, 5.778], [1.155, 14.67, 6.844], [4.163, 8.741, 4.486], [8.831, 10.51, 7.963], [12.264, 14.319, 11.936], [8.002, 0.779, 11.572], [13.205, 1.696, 5.863]]}}, "structure_relaxed_by_dft": {"cubic_cell_side_angstrom": 15.332, "positions_angstrom": {"Sb": [[13.269, 1.452, 1.276], [1.942, 7.588, 13.959], [2.226, 2.663, 13.175], [14.414, 4.585, 14.64], [5.242, 4.485, 1.072], [12.737, 13.499, 9.261], [6.288, 15.242, 3.102], [3.361, 3.349, 9.087], [10.937, 1.653, 11.146], [6.498, 9.808, 6.857], [11.523, 3.335, 7.487], [1.793, 0.09, 4.153], [4.356, 14.473, 6.72], [3.02, 12.991, 14.339], [2.957, 6.376, 5.448], [8.613, 6.495, 15.324], [7.662, 2.614, 7.816], [8.31, 1.583, 15.196], [2.845, 14.696, 10.499], [7.43, 9.956, 11.202], [5.514, 10.751, 1.875], [13.378, 9.658, 8.715], [14.61, 4.1, 4.328], [11.949, 5.743, 10.934], [11.903, 15.281, 4.191], [15.099, 5.734, 8.287], [10.296, 9.166, 5.588], [6.634, 7.296, 3.651], [8.59, 13.205, 8.522], [4.619, 6.17, 11.671], [15.105, 10.645, 1.258], [11.739, 12.644, 14.794], [6.932, 6.344, 9.84], [0.961, 12.386, 7.075], [10.177, 9.318, 1.275], [14.89, 8.603, 4.704]], "Te": [[5.95, 7.383, 0.524], [2.622, 4.761, 0.269], [13.862, 10.989, 13.705], [2.43, 10.187, 0.298], [0.743, 5.13, 12.366], [12.619, 4.08, 2.12], [7.107, 13.392, 6.142], [7.871, 4.185, 13.893], [9.168, 5.278, 2.607], [4.198, 1.548, 4.835], [5.345, 9.033, 9.436], [4.991, 0.62, 9.055], [11.759, 11.512, 2.08], [6.698, 12.321, 15.106], [11.385, 7.617, 3.395], [4.944, 1.176, 0.848], [8.35, 2.457, 2.556], [14.256, 13.766, 3.991], [1.076, 8.338, 7.065], [8.304, 13.896, 1.427], [5.283, 9.734, 13.278], [2.767, 6.228, 9.516], [15.26, 12.184, 9.735], [3.418, 11.307, 11.903], [9.238, 3.841, 5.82], [0.825, 2.305, 2.672], [14.907, 13.653, 1.047], [11.313, 7.655, 7.838], [9.874, 10.658, 13.822], [4.785, 3.352, 11.716], [5.542, 4.576, 7.615], [8.687, 3.969, 10.105], [6.469, 12.931, 10.477], [1.317, 9.374, 11.7], [11.804, 4.997, 13.64], [13.616, 3.643, 10.028], [1.249, 3.809, 6.757], [12.616, 11.14, 5.924], [4.282, 15.267, 12.849], [4.588, 12.929, 3.456], [1.058, 1.531, 10.672], [7.883, 10.134, 3.371], [12.095, 8.716, 14.218], [5.032, 4.72, 3.942], [8.456, 13.649, 12.27], [1.135, 10.776, 3.897], [14.019, 7.761, 10.911], [1.041, 6.47, 3.287], [12.989, 5.923, 6.146], [0.381, 13.558, 13.475], [3.608, 11.817, 7.776], [7.821, 7.308, 6.356], [11.08, 1.233, 14.666], [10.474, 0.801, 8.471], [11.595, 11.152, 10.334], [14.77, 7.649, 0.069], [14.612, 1.76, 14.006], [8.594, 7.427, 12.01], [2.424, 0.004, 1.107], [10.663, 13.14, 5.794], [1.356, 15.211, 7.166], [4.311, 8.766, 4.475], [8.934, 10.313, 8.364], [12.481, 14.677, 11.792], [8.171, 1.045, 11.743], [13.354, 1.698, 5.967]]}}, "run_times": ["melt and quench on a learned NEP in LAMMPS, and an anneal on PET-MAD-S 1.6, 6 runs (97 to 102 atoms): 1,149 to 1,342 s each on 4 vCPUs (AMD EPYC).", "r²SCAN+rVV10 relaxation in VASP, 6 runs (97 to 102 atoms): 939 to 1,903 s each on 16 vCPUs (AMD EPYC, Intel Xeon).", "a step, with no result, 4 runs: 70 to 132 s each on 16 vCPUs (AMD EPYC, Intel Xeon).", "r²SCAN+rVV10 elastic constants in VASP, 6 runs (97 to 102 atoms): 993 to 1,885 s each on 16 vCPUs (AMD EPYC, Intel Xeon).", "HSE06 levels in VASP, 4 runs (97 to 102 atoms): 180 to 249 s each on 16 vCPUs (AMD EPYC, Intel Xeon).", "r²SCAN optical spectrum in VASP, 4 runs (97 to 102 atoms): 774 to 1,407 s each on 16 vCPUs (AMD EPYC)."]}